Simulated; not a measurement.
{"formula": "Y8Ge5As", "space_group": "I-4", "property": "orbital make-up of the electronic states", "method": {"name": "r²SCAN, with Löwdin's projections of the states", "program": "our DFT code", "known_error": "In our tests on 61 crystals, our DFT code and VASP agreed within 0.05 eV on a centre and 1 point on a share nine times in ten, but another choice of orbitals often changes a share by 10 to 60% of itself, and typically moves a centre by 0.1 eV, or by 0.3 for an early metal's d and 0.7 for a metal's p."}, "notes": ["Our DFT code projects the states on free atoms' orbitals, made orthogonal by Löwdin's method, and our own script averages over energy, so counts and shares are approximate.", "A shell's centre is the mean energy of the middle 80% of its filled states, over all its element's atoms, and its marks are the means around their 10% and 90% points. Its count includes its share of the bonds, so a formally empty shell has one too.", "Energies are from the Fermi level, and states are counted down to −17 eV. A shell may have gaps between its marks, so its centre is a mean and needn't be a level. Weight in a distant band can pull a mark far out, and the centre too.", "Densities of states are of both spins, and are converged to about 5%, except beside narrow peaks and in dips. Those at the Fermi level are averaged over about 0.1 eV, so beside a steep edge they take in its tail.", "The rest of the states lies in shells that aren't named, such as most elements' outer s, or in no orbital, as between the atoms. Most metals' empty p shells aren't projected on, so their neighbours' counts and shares take in part of that weight.", "The d shell of Y is wide enough to take in part of the neighbours' states, so its weight in the filled states and at the Fermi level can be too high."], "caution": "The crystal's structure or ground state is in some doubt; see the notes after the results.", "values": {"filled_shells": {"Y 4d": {"electrons_per_atom": 2.0, "centre_eV": -2.53, "lower_mark_eV": null, "upper_mark_eV": -0.8}, "Ge 4s": {"electrons_per_atom": 1.4, "centre_eV": -8.5, "lower_mark_eV": -9.1, "upper_mark_eV": -7.4}, "Ge 4p": {"electrons_per_atom": 3.2, "centre_eV": -2.22, "lower_mark_eV": -3.7, "upper_mark_eV": -1.2}, "As 4s": {"electrons_per_atom": 1.5, "centre_eV": -11.42, "lower_mark_eV": -11.5, "upper_mark_eV": -10.5}, "As 4p": {"electrons_per_atom": 3.9, "centre_eV": -3.43, "lower_mark_eV": -4.3, "upper_mark_eV": -2.0}}, "states_at_the_fermi_level_per_eV_per_atom": 0.73, "mean_states_per_eV_per_atom_in_ranges_from_the_fermi_level": {"−1.5 to 0 eV": 0.37, "−0.3 to 0 eV": 0.24, "0 to 0.3 eV": 1.03, "0 to 1.5 eV": 0.66}, "shares_at_the_fermi_level_percent": {"Y 4d": 90, "Ge 4p": 4, "As 4p": 1, "the rest": 5}, "states_at_the_fermi_level_per_eV_per_atom_of_its_element": {"Y 4d": 1.15, "Ge 4s": 0.009, "Ge 4p": 0.081, "As 4s": 0.009, "As 4p": 0.06}}, "structure": {"cell": {"a": 8.82, "c": 8.83}, "sites": [["Y", "8g", 0.0657, 0.1842, 0.3094], ["Y", "8g", 0.0664, 0.3146, 0.9388], ["Ge", "2a", 0, 0, 0], ["Ge", "8g", 0.1257, 0.2498, 0.6241], ["As", "2c", 0, 0.5, 0.25]], "relaxed_in": "r²SCAN", "starting_structure": "a calculated one from the Alexandria database"}, "ground_state": {"method": "r²SCAN", "program": "our DFT code", "energy_above_hull_meV_per_atom": 27, "magnetic_order": "ferromagnetic", "kind_of_order_is_decided_in_this_method": false}, "notes_on_the_results": {"notes": ["Part of Y 4d lies far down, among the s bands, which pull its lower mark down to −7.1 eV, so that isn't given as a value.", "Within 1.5 eV of the Fermi level the density of states, per eV and atom and averaged over about 0.1 eV, is highest (1.07) at +0.15 eV. It stays above half of that from −0.08 to +0.78 eV. Within 1.5 eV of the Fermi level it is lowest (0.018) at −0.30 eV.", "The remaining notes are on the crystal's structure and ground state.", "The magnetic order is undecided, since no order with opposed spins was tried. DFT often gives a metal weak moments that the real one lacks, so this one's may not be real."]}, "run_times": {"this_property": ["Our DFT code, r²SCAN single point with density of states, 2 runs (14 atoms, 11×11×11 k-mesh for the density of states, spin-polarised): 3.6 min (6×6×6 k-mesh) and 6.9 min (9×9×9 k-mesh) on 16 vCPUs (AMD EPYC)."]}}